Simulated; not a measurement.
{"formula": "Ba2TeSe5", "space_group": "Cm", "property": "refractive index and optical absorption", "method": {"name": "r²SCAN+rVV10 by independent particles, moved to HSE06's gap, without excitons, local fields, phonons or spin–orbit coupling", "program": "dft", "known_error": "In our tests on 54 crystals with direct gaps over 1.2 eV, it missed the refractive index measured below the gap by 3% on average, while Abbe numbers were about a quarter too high, and absorption near the edge was often only half the measured."}, "notes": ["Local fields, which are strong in a molecule or a molecular ion, would lower the index most along its bonds, and can halve the birefringence. If p, d or f levels of Te form a band edge, spin–orbit coupling mixes them, which can shrink the spread between polarisations.", "The onsets share the error of HSE06's gap. In our tests on 150 semiconductors to which it gave 1 to 4 eV, HSE06 missed the measured gap by 0.3 eV on average, and was up to about 1 eV too narrow in ionic ones.", "Coordinates of k are in the reciprocal axes of the conventional cell.", "The remaining notes are on the crystal's structure and ground state.", "Without spin–orbit coupling, a narrow gap in r²SCAN+rVV10 of a compound of Sb, Te, Hg or Tl can be too wide as well as too narrow."], "values": {"refractive_index_at_long_wavelengths": 3.35, "electronic_permittivity": 11.8, "refractive_index_at_589_nm": 2.99, "refractive_index_at_589_nm_by_polarisation": {"at 23° from a": 2.85, "along b": 3.5, "at 64° from c": 2.53}, "birefringence_at_long_wavelengths": 1.74, "birefringence_at_589_nm": 0.969, "abbe_number": null, "onset_of_direct_absorption_at_1_per_μm_eV": 1.08, "onset_above_band_gap_eV": 0.07, "onset_of_direct_absorption_at_10_per_μm_eV": 1.37, "direct_absorption_at_589_nm_per_μm": 36, "efficiency_of_an_ideal_solar_cell_0.5_μm_thick_by_direct_absorption_percent": 29.1}, "structure": {"cell": {"a": 11.495, "b": 7.514, "c": 7.654, "beta": 131.79}, "sites": [["Ba", "2a", 0, 0, 0], ["Ba", "2a", 0.5001, 0, 0.4848], ["Te", "2a", 0.1786, 0, 0.7179], ["Se", "2a", 0.6748, 0, 0.2388], ["Se", "4b", 0.2477, 0.257, 0.9993], ["Se", "4b", 0.2557, 0.2514, 0.5007]], "relaxed_in": "r²SCAN+rVV10", "starting_structure": "a calculated one from the Alexandria database"}, "ground_state": {"method": "r²SCAN+rVV10", "program": "dft", "energy_above_hull_meV_per_atom": 30, "magnetic_order": "none"}, "notes_on_the_results": {"notes": ["Every transition is moved up by 0.37 eV, which makes the least direct gap 1.06 eV, as in HSE06. The band gap in HSE06 is 1.00 eV, and without phonons nothing is absorbed between the two.", "The transition across r²SCAN+rVV10's least direct gap, at the zone-boundary point k = (1, 0, 0), is allowed: its Kane energy 2|p|²/m is 2.02 eV, as a mean over polarisations.", "Some polarisation reaches 1 per μm at 1.06 eV, and at 1.52 eV all of them do, a spread of 0.46 eV. The first polarisation lies at 7° from c and the last nearly perpendicular to the bc plane, 89° apart.", "Up to 8 eV, the mean ε₂, smoothed, has peaks of 15 at 1.6 eV, 7.9 at 3.8 eV and 7.4 at 5.2 eV.", "Light of 589 nm lies above the direct gap, so the index there is the real part of a complex one, which we haven't tested and which can change fast with the wavelength. The mean index doesn't rise from 656 nm to 486, where it is 3.24 and 2.58, so it has no Abbe number.", "The mean indices, the absorption, its onsets and the efficiency are from n and k averaged over the three principal polarisations, whose permittivities are the eigenvalues of the complex tensor. The electronic permittivity is the mean of those eigenvalues in the static limit, and so needn't be the mean index squared. At 589 nm the three polarisations have indices of 2.31, 3.17 and 3.50, and coefficients 4πk/λ of 2.0, 53 and 54 per μm. The principal polarisations aren't all linear here, so their indices differ from those of linear ones, which give the birefringence. The onsets that are given for single polarisations are for linear ones, which needn't be these. Where the polarisations differ much, a real film or powder can be far from their mean, depending on its grains' size and orientation.", "Sunlight (AM1.5G) offers 48.1 mA/cm² above the band gap of 1.00 eV, of which a film 500 nm thick on a mirror, with no reflection at its front, absorbs 44.4 by direct transitions. With only the radiative loss of a perfect absorber with that gap, a film's efficiency would be 29.1%."]}, "run_times": {"this_property": ["HSE06 single point with band energies, 2 runs (8 atoms): 27 s (16 k-points, bands at 2 k-points) and 40 s (4×4×4 k-mesh, bands at 1 k-point) on 16 vCPUs.", "r²SCAN+rVV10 single point with independent-particle optics, 2 runs (8 atoms, 5×5×5 k-mesh): 78 s (1 k-point for the optics, 24 empty bands) and 29 min (54 empty bands) on 4 vCPUs (AMD EPYC).", "Together these used 2.3 vCPU-hours.", "Of these, the runs added for an absorption spectrum (methods run: r²SCAN+rVV10) used 2.0 vCPU-hours.", "A calculation may also rest on runs that weren't added for it."]}}